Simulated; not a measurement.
{"title": "A matched pair for the selective deposition of HfO₂: HfCp₂Cl₂, with no inhibitor, on Cu(111) and on SiO₂", "precursor": "HfCp₂Cl₂ [dichlorobis(cyclopentadienyl)hafnium]", "series": ["Selective deposition: HfCp₂Cl₂ [dichlorobis(cyclopentadienyl)hafnium], with no inhibitor, on two surfaces. The first is each member in turn, and the second is amorphous SiO₂ with 4.1 OH per nm²", "Selective deposition: each precursor, with no inhibitor, on two surfaces. The first is bare Cu(111), and the second is amorphous SiO₂ with 4.1 OH per nm²", "Selective deposition: HfCp₂Cl₂ [dichlorobis(cyclopentadienyl)hafnium], with no inhibitor, on two surfaces. The first is bare Cu(111), and the second is each member in turn"], "method": "Plane-wave PAW DFT, on periodic slabs. Learned potentials quenched any glass and proposed the poses and paths, and r²SCAN+rVV10 refined the lowest, so it gives the structures, bond lengths and charges. The other functionals' energies are single points on those structures, with hybrids only where the slab has a gap. A lower pose or path may exist, and only a few sorts of first reaction were searched.", "known_errors": "Such calculations failed our test of whether they predict a measured selectivity. A kinetic rule, which we fixed beforehand, turned their energies into a call of growth on one surface, on the other, or with no selectivity. It was right for 22 of 50 published cases (44%), where always saying “no selectivity” is right for 25. Of the 25 selective cases it got 6 and had 3 backwards, and it called 9 of the other 25 selective. Where all the functionals agreed it was right for 19 of 38. On 24 further cases it got 11, as does that same guess. This tests the slabs, the energies and that rule together, and says nothing of any one energy's accuracy. The simpler comparisons of rates that are given here weren't tested themselves, and neither they nor the methods' agreement should be read as a forecast of whether or where a film grows. Each surface is one small, ideal patch, which is taken to stay as it is. A rate is that of the most reactive site that was found, however scarce, so a face with few such sites can seem as reactive as one with many. Steps, grain boundaries, dirt, later reactions, the precursor's decomposition in the gas and the growth of nuclei are left out, so a ratio of first steps' rates isn't a film's selectivity. This method's transition states missed our check against measurements: r²SCAN+rVV10 put 18 of 19, mostly of small molecules on silicon and metals, lower against the gas than experiments do, and was off by 0.38 eV on average (76% of their mean size, or 3.7 decades in a rate at 250 °C), and rev-vdW-DF2 by 0.30 eV (59%). A second check judged r²SCAN+rVV10's mean errors by pass marks that we fixed beforehand. Its measurements are mostly of small molecules, and its desorptions mostly of weakly bound ones, near 200 K. The 55 free-energy barriers to desorption from metals were 22% off, mostly too high, which passes, but is no better than guessing one value for all (rev-vdW-DF2 was 30% off, mostly too low, and misses). Without Au and Ag r²SCAN+rVV10's error is 32%, which would miss. The 31 on bare oxides and graphite were 18% off, which passes (rev-vdW-DF2 was 29% off, and misses). The 20 prefactors of desorption were 1.5 decades off, mostly too high, which only just passes, but is no better than guessing one value for all. The 16 free-energy barriers to a first reaction on metals were 26% off, mostly too low, which misses (rev-vdW-DF2 was 26% off, mostly too low, and misses). The 14 free-energy barriers to a layer's decomposition on metals were 51% off, mostly too high, which misses, and is no better than guessing one value for all (rev-vdW-DF2 was 50% off, and misses). The worst was four times too high, in a perfect layer that left its fragments no free site, and 3 more layers gave no value. The 10 chances that a precursor reacts at a collision were 4.2 decades off, too high in 8, which misses, and is no better than guessing one value for all (rev-vdW-DF2 was 4.0 decades off, too high in 8, and misses). About half of those references are our estimates from the dose that saturates a face, whereas the calculation is for its best site. The 12 chances that H₂ or CH₄ reacts at a collision with a metal were 1.6 decades off, too high in 12, which passes (rev-vdW-DF2 was 1.0 decades off, too high in 10, and passes). The 43 full layers' densities were 27% off, which misses. On metals the outcome was right for 42 of 43 molecules that react on heating, and 18 of 27 that leave whole, which misses. Another 5 of its slowest cases hadn't ended. No rate was checked for a precursor of Mo, Ru or Hf, on a native oxide, or for any precursor on a layer. The SiO₂ slab isn't in its lowest form. The values here count from the slab as it was prepared, unless they say otherwise.", "definitions": "Energies are electronic ones, in eV, with no zero-point term. A binding energy, a top and a reaction energy count from the surface and the molecule apart, and are negative where they lie lower. A reaction's top is its highest saddle, or what stands in for one, and its products may lie higher still. Its barrier is that top above the whole molecule's bound state, as it's given. No barrier was searched between that state and the gas or a path's start, so the desorption barrier is taken as the binding's size. A reaction's values are those of the site where its path was followed, and its product may lie lower at another. A table of the fastest reaction's rates takes each method's own fastest at each temperature. A star marks what is bound to the surface, and ·H a molecule or ligand that has taken up a hydrogen.", "rates": {"about": "Rates are by transition-state theory, from each named method's energies on r²SCAN+rVV10's structures, with a value for each temperature. The spread is the range of the methods' logarithms. rev-vdW-DF2 and optB88-vdW are close kin, so their agreement shows little. Gases are ideal, with their translation, rigid rotation, symmetry number and spin. Calculated vibrations are r²SCAN+rVV10's harmonic ones, of the whole molecule and of the surface's light atoms that it engages. A small imaginary one counts as real, and any under 50 cm⁻¹ is raised to that. Estimated vibrations come from a rule of ours, which turns a gas's rigid motions into soft vibrations and is fitted to calculated ones, so their prefactors are only typical ones. On 919 calculated states, most of them outside that fit, it misses the free energy's thermal part by 12% on average (about 13-fold in a rate at 280 °C), and by far more with bulky ligands, so it's shifted to match a like calculated state where there is one. Every site is taken to cover 0.2 nm², to match the calculated one, to ignore its neighbours and to trap each molecule that strikes it while it's empty. Desorption follows from that by detailed balance. “At once” marks a constant over kT/h, about 10¹³ s⁻¹, where this theory fails and no spread is given. A reaction's rate is how fast an unreacted site is converted for good, if that were its only reaction. A product can fall back until its by-product leaves, or until a further step uses it up, which is assumed to take a second. Only the time that a site spends unreacted is counted, so a rate can exceed that step's. An H atom that splits off an arriving molecule on a metal is assumed not to return. The rate includes the wait for a molecule, so it can't exceed the collisions, and methods that all reach that limit may still differ on the barrier. Tunnelling, other conformers and a weakly bound molecule's free gliding are left out, so the spread isn't the whole error. These are single steps on an ideal face, and not rates of growth.", "celsius": [150, 250, 350], "pressures_Pa": {"precursor": 10}}, "surfaces": {"Cu(111)": {"is": "bare Cu(111)", "work_function_eV": {"r²SCAN+rVV10": 4.93}}, "SiO₂": {"is": "amorphous SiO₂ with 4.1 OH per nm²", "note": "This is one patch of 1.5 nm² of one glass, whose sites differ from each other and from other patches'. It has strained small rings, and hollows about 5 Å deep.", "its_form_here": "These are the values of another form of the surface, 0.02 eV below the prepared one in r²SCAN+rVV10, to which it relaxed once a molecule was taken off.", "slab's_band_edges_from_the_vacuum_eV": {"r²SCAN+rVV10": {"highest_filled": -7.93, "lowest_empty": -1.73}, "HSE06-D3(BJ)": {"highest_filled": -8.87, "lowest_empty": -1.55}}}}, "precursor_on_the_clean_surfaces": {"Cu(111)": {"cell": "0.88 nm², 64 atoms before the gas, 4×4 k-points and 510 eV", "whole_molecule": {"held_by": "1 bond between its Cl and the face's Cu", "shortest_distances_Å": {"its Cl to the face's Cu": 2.51}, "bader_charge_of_the_bound_molecule_e": -0.02, "binding_energy_eV": {"r²SCAN+rVV10": -1.0, "rev-vdW-DF2": -0.75, "optB88-vdW": -0.94, "spread": "0.25 eV (25%)"}, "vibrations": "calculated", "desorption": {"log10_prefactor_per_second_at_250_C": 17.2, "log10_rate_constant_per_second": {"r²SCAN+rVV10": [6.4, 8.5, 9.9], "rev-vdW-DF2": [9.3, 10.9, 11.9], "optB88-vdW": [7.2, 9.1, 10.4], "spread": [2.9, 2.4, 2.0]}}}, "fastest_reaction_by_r²SCAN+rVV10_at_250_C": {"equation": "HfCp₂Cl₂ → C₁₀H₉Cl₂Hf* + H*, by C–H scission", "doubts": ["Some of these results are doubtful; see the notes after them."], "sort": "scission of one of its C–H bonds", "lengths_at_its_top_Å": {"C–H, parting": 1.64}, "bader_charge_of_the_gas's_atoms_at_its_end_e": -0.86, "barrier_eV": {"r²SCAN+rVV10": 1.09, "rev-vdW-DF2": 1.4, "optB88-vdW": 1.6, "spread": "0.51 eV (47%)"}, "top_eV": {"r²SCAN+rVV10": 0.1, "rev-vdW-DF2": 0.65, "optB88-vdW": 0.67, "spread": "0.57 eV (570%)"}, "reaction_energy_eV": {"r²SCAN+rVV10": -0.9, "rev-vdW-DF2": -0.19, "optB88-vdW": -0.17, "spread": "0.73 eV (81%)"}, "vibrations": "calculated", "log10_prefactor_per_second_at_250_C": 12.1, "notes_on_the_results": {"doubts": ["By r²SCAN+rVV10 at 250 °C its H could return within a second, so its rate holds only if that H is carried off."]}}, "log10_rate_of_the_fastest_reaction_per_site_per_second": {"r²SCAN+rVV10": [1.0, -1.3, -1.3], "rev-vdW-DF2": [-6.1, -6.7, -5.8], "optB88-vdW": [-5.1, -6.6, -5.9], "spread": [7.1, 5.4, 4.6]}, "other_reactions": [{"equation": "HfCp₂Cl₂ → Hf(C₅H₅)₂Cl* + Cl*", "r²SCAN+rVV10": {"top_eV": -0.71, "reaction_energy_eV": -0.88}, "notes_on_the_results": {"doubts": ["At 250 °C its product mostly falls back."]}}, {"equation": "HfCp₂Cl₂ → Hf(C₅H₅)Cl₂* + C₅H₅*", "doubts": ["Some of these results are doubtful; see the notes after them."], "r²SCAN+rVV10": {"top_eV": -0.19, "reaction_energy_eV": -1.23}, "notes_on_the_results": {"doubts": ["At 250 °C its product mostly falls back.", "A stretch of its way has no located saddle, and a higher one may lie there.", "One of its bonds parts where no saddle was located, so its saddle is that of another stage.", "On its path the molecule comes near its periodic image, so the values include that contact."]}}]}, "SiO₂": {"cell": "1.45 nm², 101 atoms before the gas, 1×1 k-points and 540 eV", "whole_molecule": {"held_by": "1 hydrogen bond between its Cl and the face's H", "shortest_distances_Å": {"its Cl to the face's H": 2.09}, "bader_charge_of_the_bound_molecule_e": 0.07, "binding_energy_eV": {"r²SCAN+rVV10": -1.31, "rev-vdW-DF2": -1.22, "optB88-vdW": -1.56, "HSE06-D3(BJ)": -1.51, "ωB97M-V": -1.39, "spread": "0.34 eV (26%)"}, "vibrations": "calculated", "desorption": {"log10_prefactor_per_second_at_250_C": 18.4, "log10_rate_constant_per_second": {"r²SCAN+rVV10": [4.0, 6.7, 8.6], "rev-vdW-DF2": [5.1, 7.6, 9.3], "optB88-vdW": [1.0, 4.3, 6.6], "HSE06-D3(BJ)": [1.6, 4.8, 7.0], "ωB97M-V": [3.0, 6.0, 7.9], "spread": [4.1, 3.3, 2.7]}}}, "fastest_reaction_by_r²SCAN+rVV10_at_250_C": {"equation": "O–H* + HfCp₂Cl₂ → O–Hf(C₅H₅)₂Cl* + HCl", "sort": "exchange of its Cl with the face's O–H", "lengths_at_its_top_Å": {"O–H, parting": 1.08, "H–Cl, forming": 1.72, "Hf–O, forming": 2.19}, "barrier_eV": {"r²SCAN+rVV10": 0.87, "rev-vdW-DF2": 0.93, "optB88-vdW": 1.03, "HSE06-D3(BJ)": 1.04, "ωB97M-V": 0.96, "spread": "0.17 eV (20%)"}, "top_eV": {"r²SCAN+rVV10": -0.45, "rev-vdW-DF2": -0.29, "optB88-vdW": -0.53, "HSE06-D3(BJ)": -0.47, "ωB97M-V": -0.43, "spread": "0.24 eV (53%)"}, "reaction_energy_with_the_by_product_in_the_gas_eV": {"r²SCAN+rVV10": -0.23, "rev-vdW-DF2": -0.16, "optB88-vdW": -0.34, "HSE06-D3(BJ)": -0.26, "ωB97M-V": -0.26, "spread": "0.18 eV (78%)"}, "desorption_barrier_of_the_by_product_eV": {"r²SCAN+rVV10": 0.3, "rev-vdW-DF2": 0.26, "optB88-vdW": 0.33, "HSE06-D3(BJ)": 0.27, "ωB97M-V": 0.26, "spread": "0.07 eV (23%)"}, "vibrations": "calculated", "log10_prefactor_per_second_at_250_C": 11.3, "notes_on_the_results": {"doubts": ["A path with a saddle 0.41 eV lower was passed over, for its poorer product or its other stages."]}}, "log10_rate_of_the_fastest_reaction_per_site_per_second": {"r²SCAN+rVV10": [1.7, 1.1, 0.4], "rev-vdW-DF2": [0.2, -0.4, -0.9], "optB88-vdW": [0.0, 1.7, 1.1], "HSE06-D3(BJ)": [-0.2, 1.2, 0.5], "ωB97M-V": [0.8, 0.9, 0.3], "spread": [1.9, 2.1, 2.0]}, "other_reactions": [{"equation": "O–H* + HfCp₂Cl₂ → O–Hf(C₅H₅)Cl₂* + CpH", "r²SCAN+rVV10": {"top_eV": 0.07, "reaction_energy_with_the_by_product_in_the_gas_eV": -0.76}, "notes_on_the_results": {"doubts": ["A neighbouring proton served, and at the path's end its group hasn't got the reacting group's own in return."]}}]}}, "comparison": {"about": "These are calculated steps on ideal slabs, and no forecast of whether or where a film grows, even where the methods agree. A rule that we built on such steps called 22 of 50 published cases of selective deposition rightly (44%), where always saying “no selectivity” gets 25. What follows comes from the same states as the rates above. The precursor's uptake is how often an empty site gains it for at least a second. Where the bound molecule stays that long, every collision is assumed to count, less any that a calculated saddle before that state turns back. Otherwise it's the collisions times the chance of its likeliest reaction that leaves its central atom there. It has a range where a product can fall back or carry that atom off, or where the whole molecule, if it ignored its neighbours, would fill most sites but leaves within a second, as the further step that uses that state up takes a second or no time. Where r²SCAN+rVV10 has a by-product leave within that second, its calculated exit is the further step, and gives no range.", "log10_of_the_precursor's_uptake_on_Cu(111)_over_that_on_SiO₂": {"r²SCAN+rVV10": ["-3.1 to 2.0", "-2.4 to 3.0", "-1.7 to 3.4"], "rev-vdW-DF2": ["-6.3 to 0.6", "-6.2 to 0.8", "-4.9 to 1.0"], "optB88-vdW": ["-9.2 to -0.9", "-8.5 to -0.4", "-7.0 to 0.0"], "spread": [6.1, 6.1, 5.3]}, "at_250_C": "By r²SCAN+rVV10, on Cu(111) the precursor is taken up by reacting (HfCp₂Cl₂ → C₁₀H₉Cl₂Hf* + H*, by C–H scission), at about 10^-1 s⁻¹, or at about 10^4 s⁻¹ if the product of another path (HfCp₂Cl₂ → Hf(C₅H₅)₂Cl* + Cl*), which can fall back, is used up at once. On Cu(111) that holds only if the H that it loses doesn't return, which is unlikely unless it reacts further, as the step is uphill in free energy even with that H gone as H₂. On SiO₂ the precursor is taken up by reacting (O–H* + HfCp₂Cl₂ → O–Hf(C₅H₅)₂Cl* + HCl), at about 10^1 s⁻¹. On SiO₂ that reaction may have an easier way than the one that is given, so the rate may be too low. Its calculated uptake is left undecided between the two by all 3 methods."}, "run_times": {"about": "Measured hours of all the calculations that this pair draws on, most of which other records share. A card is a GPU.", "programs": ["dft", "dft", "PET-MAD-S 1.6.0", "simple-dftd3 1.7"], "r²SCAN+rVV10": {"core_hours": 820.63, "card_hours": 0.24}, "rev-vdW-DF2": {"core_hours": 34.44}, "optB88-vdW": {"core_hours": 31.8}, "HSE06-D3(BJ)": {"core_hours": 0.11, "card_hours": 0.05}, "ωB97M-V": {"core_hours": 0.3, "card_hours": 0.12}, "searches, and other runs": {"core_hours": 170.61, "card_hours": 0.09}}}